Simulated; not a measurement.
{"series": "Loss of OH from Ti(OH)ₙCp₄₋ₙ as a radical, in the gas", "what_changes": "the number of OH ligands, n", "about": "These values are gathered from the members' own records, and the series may have further members that aren't given here. A pair of members is compared in the methods that have both. The methods disagree on it if two put it in opposite orders, each by more than any stated margin, and it's otherwise too close to tell if one is within that margin. Signs are counted likewise. A percentage is null where the mean size is within the margin. Agreement between methods doesn't show that they're right.", "quantities": [{"quantity": "the reaction's enthalpy at 298 K, in kJ/mol", "methods_and_checks": ["Single points, in Gaussian bases, on PBE0-D3(BJ) structures, with shared vibrational and spin–orbit terms. CCSD(T) is in a triple-zeta basis, with MP2's correction to quadruple zeta. A member may never have been made. The check that follows covers only the members that are marked as within it. On 30 measured transition metals' bond enthalpies (nearly all to F, Cl or methyl, and none of them to Zr or Hf), ωB97M-V is off by a mean of 18 kJ/mol (4.8%), and passes the marks that were set beforehand."], "members": [{"member": "TiCp2(OH)2", "note": "ωB97M-V's reaction energy is 31 kJ/mol below CCSD(T)'s 351 (both electronic), so the main value is unsure.", "ωB97M-V": 307.7, "PBE0-D3(BJ)": 310.3, "r²SCAN-D4": 341.4, "ωB97M(2)": 338.2, "CCSD(T)": 338.9}, {"member": "TiCp(OH)3", "ωB97M-V": 373.6, "PBE0-D3(BJ)": 376.0, "r²SCAN-D4": 406.3, "ωB97M(2)": 395.0, "CCSD(T)": 396.9}, {"member": "Ti(OH)4", "ωB97M-V": 424.6, "PBE0-D3(BJ)": 427.0, "r²SCAN-D4": 453.9, "ωB97M(2)": 438.3, "CCSD(T)": 440.4}], "agreement": {"margin": 4.0, "all methods": {"on_each_member's_sign": {"agree": 3, "disagree": 0}, "on_each_pair's_order": {"agree": 3, "disagree": 0}}, "PBE0-D3(BJ) against ωB97M-V": {"on_each_member's_sign": {"agree": 3, "disagree": 0}, "on_each_pair's_order": {"agree": 3, "disagree": 0}, "mean_difference": 2.47, "mean_absolute_difference_as_percent_of_the_mean_size": 0.7, "mean_absolute_difference_in_changes_between_members_as_percent_of_their_mean_size": 0.2}, "r²SCAN-D4 against ωB97M-V": {"on_each_member's_sign": {"agree": 3, "disagree": 0}, "on_each_pair's_order": {"agree": 3, "disagree": 0}, "mean_difference": 31.9, "mean_absolute_difference_as_percent_of_the_mean_size": 8.7, "mean_absolute_difference_in_changes_between_members_as_percent_of_their_mean_size": 3.8}, "ωB97M(2) against ωB97M-V": {"on_each_member's_sign": {"agree": 3, "disagree": 0}, "on_each_pair's_order": {"agree": 3, "disagree": 0}, "mean_difference": 21.9, "mean_absolute_difference_as_percent_of_the_mean_size": 5.9, "mean_absolute_difference_in_changes_between_members_as_percent_of_their_mean_size": 14.4}, "CCSD(T) against ωB97M-V": {"on_each_member's_sign": {"agree": 3, "disagree": 0}, "on_each_pair's_order": {"agree": 3, "disagree": 0}, "mean_difference": 23.4, "mean_absolute_difference_as_percent_of_the_mean_size": 6.4, "mean_absolute_difference_in_changes_between_members_as_percent_of_their_mean_size": 13.2}}}, {"quantity": "the length of the bond that breaks, in Å", "methods_and_checks": ["Relaxed in PBE0-D3(BJ), in the DFT code. On 33 measured gas-phase bond lengths, PBE0-D3(BJ) is off by a mean of 0.009 Å (0.5%), and passes the marks that were set beforehand."], "members": [{"member": "TiCp2(OH)2", "PBE0-D3(BJ)": 1.876}, {"member": "TiCp(OH)3", "PBE0-D3(BJ)": 1.84}, {"member": "Ti(OH)4", "PBE0-D3(BJ)": 1.802}]}]}